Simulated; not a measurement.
{"formula": "AgTaTeO6", "space_group": "P-31c", "property": "refractive index and optical absorption", "method": {"name": "r²SCAN by independent particles, moved to HSE06's gap, without excitons, local fields, phonons or spin–orbit coupling", "program": "dft", "known_error": "In our tests on 54 crystals with direct gaps over 1.2 eV, it missed the refractive index measured below the gap by 3% on average, while Abbe numbers were about a quarter too high, and absorption near the edge was often only half the measured."}, "notes": ["If p, d or f levels of Te form a band edge, spin–orbit coupling mixes them, which can brighten a weak or forbidden transition, though not one that parity forbids, and can shrink the spread between polarisations.", "The onsets share the error of HSE06's gap. In our tests on 25 oxides of early transition metals to which it gave 2 to 4 eV, HSE06 missed the measured gap, mostly an edge of absorption, by 0.4 eV on average, and was usually too wide.", "The remaining notes are on the crystal's structure and ground state.", "r²SCAN puts Cu's and Ag's filled d levels too high, so such a compound's gap is typically 0.8 to 1.5 eV too narrow, and can close."], "structure": {"cell": {"a": 5.292, "c": 10.195}, "sites": [["Ag", "2b", 0, 0, 0], ["Ta", "2c", "1/3", "2/3", 0.25], ["Te", "2d", "2/3", "1/3", 0.25], ["O", "12i", 0.0089, 0.3876, 0.6446]], "relaxed_in": "r²SCAN", "starting_structure": "a calculated one from the Alexandria database"}, "values": {"refractive_index_at_long_wavelengths": 2.03, "electronic_permittivity": 4.11, "refractive_index_at_589_nm": 2.11, "refractive_index_at_589_nm_by_polarisation": {"across c": 2.16, "along c": 1.99}, "birefringence_at_long_wavelengths": 0.132, "birefringence_at_589_nm": 0.165, "abbe_number": null, "onset_of_direct_absorption_at_1_per_μm_eV": 2.51, "onset_above_band_gap_eV": 0.22, "onset_of_direct_absorption_at_10_per_μm_eV": 4.63, "direct_absorption_at_589_nm_per_μm": 0, "efficiency_of_an_ideal_solar_cell_0.5_μm_thick_by_direct_absorption_percent": 10.6}, "ground_state": {"method": "r²SCAN", "program": "dft", "energy_above_hull_meV_per_atom": 36, "magnetic_order": "none"}, "notes_on_the_results": {"notes": ["Every transition is moved up by 1.22 eV, which makes the least direct gap 2.44 eV, as in HSE06. The band gap in HSE06 is 2.29 eV, and without phonons nothing is absorbed between the two.", "The transition across r²SCAN's least direct gap, at Γ, is forbidden or nearly so: its Kane energy 2|p|²/m is under 0.01 eV. The first transition at that point whose mean Kane energy is 1 eV or more lies 2.90 eV higher.", "Some polarisation reaches 1 per μm at 2.49 eV, and at 2.95 eV all of them do, a spread of 0.46 eV. By axis, it is first reached at 2.49 eV across c and 2.95 eV along c.", "Up to 9 eV, the mean ε₂, smoothed, has peaks of 0.87 at 3.8 eV, 3.9 at 5.9 eV and 4.2 at 7.1 eV.", "The mean index rises by 0.1088 from 656 to 486 nm, for an Abbe number of 10.2, which doesn't count, since the crystal absorbs at or near those wavelengths.", "Sunlight (AM1.5G) offers 9.1 mA/cm² above the band gap of 2.29 eV, of which a film 500 nm thick on a mirror, with no reflection at its front, absorbs 5.8 by direct transitions. With only the radiative loss of a perfect absorber with that gap, a film's efficiency would be 10.6%."]}, "run_times": {"this_property": ["HSE06 single point with band energies (18 atoms, 75 k-points, bands at 4 k-points): 45 s on 16 vCPUs (AMD EPYC).", "r²SCAN single point with independent-particle optics, 2 runs (18 atoms, 75 k-points): 14 s (1 k-point for the optics, 34 empty bands) and 6.1 min (64 empty bands) on 4 vCPUs (AMD EPYC).", "Together these used 37 vCPU-minutes."]}}